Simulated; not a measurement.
{"formula": "Sr5Ca2Sn3N2", "space_group": "Cmmm", "property": "electric field gradients and quadrupole couplings", "method": {"name": "r²SCAN", "program": "dft", "known_error": "In our tests on 74 crystals, 83 quadrupole couplings of various elements lay typically 10% from the measured ones, and within 25% four times in five, though small ones can be far off."}, "notes": ["The gradients are for atoms at rest. Vzz is the tensor's principal value of largest size. A coupling is the size of eQVzz/h, for the isotope's tabulated quadrupole moment Q (Stone, IAEA, INDC(NDS)-0833, 2021). A site's number counts its element's sites in the structure's order.", "Spin–orbit coupling is left out, which can move the gradients at and beside Sn. In our tests it moved some heavy elements' by next to nothing, and Bi's in Bi₂Se₃ by over half."], "caution": "Some of these results are doubtful; see the notes after them.", "structure": {"cell": {"a": 5.161, "b": 24.661, "c": 5.222}, "sites": [["Sr", "2a", 0, 0, 0], ["Sr", "4i", 0, 0.3985, 0], ["Sr", "4j", 0, 0.1014, 0.5], ["Ca", "4i", 0, 0.201, 0], ["Sn", "2c", 0.5, 0, 0.5], ["Sn", "4j", 0, 0.2877, 0.5], ["N", "4i", 0, 0.1102, 0]], "relaxed_in": "r²SCAN", "starting_structure": "a calculated one from the Open Quantum Materials Database"}, "values": {"sites": {"Sr1": {"Vzz_1e21_V_per_m2": -10.9, "asymmetry": 0.04, "isotope": "87Sr", "quadrupole_coupling_size_MHz": 80.5, "highest_NQR_line_MHz": 13.4}, "Sr2": {"Vzz_1e21_V_per_m2": -17.2, "asymmetry": 0.05, "isotope": "87Sr", "quadrupole_coupling_size_MHz": 127, "highest_NQR_line_MHz": 21.1}, "Sr3": {"Vzz_1e21_V_per_m2": -17.1, "asymmetry": 0.07, "isotope": "87Sr", "quadrupole_coupling_size_MHz": 126, "highest_NQR_line_MHz": 21.0}, "Ca": {"Vzz_1e21_V_per_m2": -6.24, "asymmetry": 0.3, "isotope": "43Ca", "quadrupole_coupling_size_MHz": 6.15, "highest_NQR_line_MHz": 1.31}, "Sn1": {"Vzz_1e21_V_per_m2": 2.11, "asymmetry": 0.63}, "Sn2": {"Vzz_1e21_V_per_m2": -21.4, "asymmetry": 0.85}, "N": {"Vzz_1e21_V_per_m2": 0.69, "asymmetry": 0.45, "Vzz_axis": "along c", "isotope": "14N", "quadrupole_coupling_size_MHz": 0.339, "highest_NQR_line_MHz": 0.293}}}, "ground_state": {"method": "r²SCAN", "program": "dft", "energy_above_hull_meV_per_atom": 14, "magnetic_order": "none"}, "notes_on_the_results": {"notes": ["By Löwdin's projections, N's p orbital along the axis of Vzz holds 1.41 electrons, and the two across it 1.42 each on average. These counts move charge from anions to cations, so they compare only between sites with like neighbours, and to about 0.03 electron. In our tests an imbalance of under 0.2 electron followed the gradient poorly.", "At Sr1, Sr2, Sr3, Ca, Sn1 and Sn2, a coarser mesh of k-points may change the gradient by up to a quarter, or by 0.04 × 10²¹ V/m² where it is small.", "Where the asymmetry is near 1, Vzz's sign and axis say little.", "The remaining notes are on the crystal's structure and ground state.", "Another structure of this formula, one from OQMD in space group Cmmm too but with its atoms arranged differently, lies 9 meV per atom below the crystal."]}, "run_times": {"this_property": ["r²SCAN single point with electric field gradients, 2 runs (12 atoms): 13 s (320 k-points) and 19 s (540 k-points) on 16 vCPUs (Intel Xeon).", "r²SCAN single point (12 atoms, 320 k-points): 17 s on 16 vCPUs (Intel Xeon).", "Together these used 13 vCPU-minutes."]}}